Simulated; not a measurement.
{"formula": "RbSrScCl6", "space_group": "P-31c", "property": "orbital make-up of the electronic states", "method": {"name": "r²SCAN+rVV10, with Löwdin's projections of the states", "program": "our DFT code", "known_error": "In our tests on 61 crystals, our DFT code and VASP agreed within 0.05 eV on a centre and 1 point on a share nine times in ten, but another choice of orbitals often changes a share by 10 to 60% of itself, and typically moves a centre by 0.1 eV, or by 0.3 for an early metal's d and 0.7 for a metal's p."}, "notes": ["Our DFT code projects the states on free atoms' orbitals, made orthogonal by Löwdin's method, and our own script averages over energy, so counts and shares are approximate.", "A shell's centre is the mean energy of the middle 80% of its filled states, over all its element's atoms, and its marks are the means around their 10% and 90% points. Its count includes its share of the bonds, so a formally empty shell has one too.", "Energies are from the valence-band top, and states are counted down to −17 eV. A shell may have gaps between its marks, so its centre is a mean and needn't be a level. Weight in a distant band can pull a mark far out, and the centre too.", "The shares of the highest filled and the lowest empty state are means over any states that are degenerate with them. Those within 0.3 eV can differ, since a flatter band nearby can outweigh that state.", "The rest of the states lies in shells that aren't named, such as most elements' outer s, or in no orbital, as between the atoms. Most metals' empty p shells aren't projected on, so their neighbours' counts and shares take in part of that weight.", "The empty d shell of Sr is projected on for the shares, and not for the counts.", "The d shells of Sr and Sc are wide enough to take in part of the neighbours' states, so their weight in the filled states can be too high.", "These states are calculated without spin–orbit coupling, which would split Rb 4p.", "The remaining notes are on the crystal's structure and ground state.", "The gap of a halide in r²SCAN+rVV10 is typically 25 to 35% too narrow, by our tests."], "structure": {"cell": {"a": 7.149, "c": 13.051}, "sites": [["Rb", "2b", 0, 0, 0], ["Sr", "2c", "1/3", "2/3", 0.25], ["Sc", "2d", "2/3", "1/3", 0.25], ["Cl", "12i", 0.0401, 0.3925, 0.6386]], "relaxed_in": "r²SCAN+rVV10", "starting_structure": "a calculated one from the Alexandria database"}, "values": {"filled_shells": {"Rb 4p": {"electrons_per_atom": 6.0, "centre_eV": -8.03, "lower_mark_eV": -8.1, "upper_mark_eV": -8.0}, "Sc 3d": {"electrons_per_atom": 1.5, "centre_eV": null, "lower_mark_eV": null, "upper_mark_eV": -1.2}, "Cl 3p": {"electrons_per_atom": 5.6, "centre_eV": -0.96, "lower_mark_eV": -1.9, "upper_mark_eV": -0.1}}, "shares_within_0.3_eV_of_the_valence_band_top_percent": {"Cl 3p": 98, "Sr 4d": 1, "the rest": 1}, "shares_within_0.3_eV_of_the_conduction_band_bottom_percent": {"Sc 3d": 87, "Cl 3p": 9, "Sr 4d": 1, "the rest": 4}, "shares_of_the_highest_filled_state_percent": {"Cl 3p": 99, "the rest": 1}, "shares_of_the_lowest_empty_state_percent": {"Sc 3d": 86, "Cl 3p": 7, "Sr 4d": 2, "the rest": 5}}, "ground_state": {"method": "r²SCAN+rVV10", "program": "our DFT code", "energy_above_hull_meV_per_atom": 51, "magnetic_order": "none"}, "notes_on_the_results": {"notes": ["Part of Sc 3d lies far down, among the s bands, which pull its lower mark down to −10.1 eV, and can pull its centre too, which comes out at −2.07 eV, so neither is given as a value.", "The highest energy at which Rb 4p holds most of the states is −7.97 eV, and the next band begins 5.55 eV above that."]}, "run_times": {"this_property": ["Our DFT code, r²SCAN+rVV10 single point with density of states, 2 runs (18 atoms, 48 k-points, 405-point k-mesh for the density of states): 16 to 52 s each on 16 vCPUs.", "Of these, the runs added for the analysis of the shells (methods run: r²SCAN+rVV10) used 14 vCPU-minutes.", "Of these, the runs added for the analysis of the band edges (methods run: r²SCAN+rVV10) used 4.3 vCPU-minutes.", "A calculation may also rest on runs that weren't added for it."]}}